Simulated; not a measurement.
{"formula": "Cd2SnSiP4", "space_group": "I-4", "property": "point defect", "of": {"defect": "Tm on Cd's site", "site": ["Cd", "2c", 0, 0.5, 0.25]}, "method": {"name": "r²SCAN supercell at one k-point, searched from several starting structures in PBEsol, corrected for its size, and set against HSE06's band edges, with the 4f electrons of Tm held in the core, as many as Tm³⁺ has", "program": "VASP 6.6.1, with our DFT code for the band edges and the permittivity, and pydefect 0.10.1 for the correction", "known_error": "This sort of defect wasn't checked systematically, but donors' levels deeper than 0.1 eV were 0.4 eV from measured ones on average, and anion vacancies' 0.6 eV; any level at which the 4f shell of Tm gains or loses an electron is missing, and so is any charge that needs one; formation energies were 0.5 eV off for Schottky and Frenkel pairs, nearly all in halides, and a like calculation of neutral oxygen vacancies was 0.8 eV off."}, "notes": ["The 4f electrons of Tm are held in the core, so any band edge, level or trapping that they would bring is left out.", "The remaining notes are on the crystal's structure and ground state.", "The gap in r²SCAN is typically 20 to 30% too narrow, by our tests."], "structure": {"cell": {"a": 5.81, "c": 11.054}, "sites": [["Cd", "2a", 0, 0, 0], ["Cd", "2c", 0, 0.5, 0.25], ["Sn", "2b", 0, 0, 0.5], ["Si", "2d", 0, 0.5, 0.75], ["P", "8g", 0.2231, 0.2709, 0.6338]], "relaxed_in": "r²SCAN", "starting_structure": "a calculated one, made by putting other elements into a structure from the Materials Project or the Crystallography Open Database and relaxing it with the learned potential PET-OMat"}, "values": {"host_band_gap_eV": 1.95, "stable_charges": [1, 0, -1], "transition_levels": [{"charges": "+1/0", "above_valence_band_eV": 1.84, "below_conduction_band_eV": 0.12}, {"charges": "0/-1", "above_valence_band_eV": 1.89, "below_conduction_band_eV": 0.06}], "formation_energy_with_fermi_level_at_valence_band_top_eV": {"+1": 0.56, "0": 2.4, "-1": 4.28, "-2": 6.58, "-3": 8.89}, "formation_energy_with_fermi_level_in_mid_gap_eV": 1.53, "growth_for_these_energies": {"favours_the_defect": "most", "chemical_potentials_from_elements_at_0_K_eV": {"Tm": -3.63, "Cd": -0.5}, "in_equilibrium_with": ["solid CdSnP₂ from the Materials Project", "solid SnP from our own calculations", "solid TmP from the Materials Project"]}, "unpaired_electrons_outside_4f_shells": {"+1": 0, "0": 1, "-1": 0}}, "ground_state": {"method": "r²SCAN", "program": "our DFT code", "energy_above_hull_meV_per_atom": 4, "magnetic_order": "none"}, "notes_on_the_results": {"notes": ["Charges from +1 to −3 were calculated, in a supercell of 48 atoms whose images lie 10.7 Å apart. There, at one mean-value k-point, away from Γ, VASP relaxed 21 defect structures with PBEsol, and then, with r²SCAN, the best at each charge that the defect held. A relaxation stops, often at its first step in the second functional, once it is predicted to gain under 4 meV more in the first or 8 meV in the second, and that gain is counted. One that runs out of steps may have up to 50 meV left. The size correction (after Kumagai and Oba) uses a static permittivity of 12.7 to 13.0 by axis. Of two sites it is on the one that is lowest at a charge of +1, by 0.09 eV in PBEsol. Its other charges were started only there, and on another site its levels may differ.", "Aligned by the mean electrostatic potential, HSE06's valence-band top lies 0.27 eV below r²SCAN's, and its conduction-band bottom 0.11 eV above r²SCAN's, whose gap is 1.57 eV with the supercell's settings. These values leave out spin–orbit coupling, which hardly changes the ground state's gap. Unless it is said below, a deep level stays put while those edges move, so its depth changes by that edge's shift.", "At a charge of +1, it has 4 P at 2.69 Å, where Cd had 4 P at 2.59 Å. At a charge of 0, with one unpaired electron and 43% of the atoms' spin on one Tm, it has 4 P at 2.63 to 2.66 Å, where Cd had 4 P at 2.59 Å. At a charge of −1, it has 4 P at 2.54 to 2.71 Å, where Cd had 4 P at 2.59 Å, and lies 0.6 Å off the site.", "At a charge of −3 it or the atoms near it can rearrange, but the best such structure that was found misses being stable by 0.70 eV where it comes nearest: it has 4 P at 2.63 to 2.69 Å, where Cd had 4 P at 2.59 Å, and lies 1.1 Å off the site, and 2 P atoms have moved 0.8 Å towards the defect's site.", "These energies put the crystal 4 meV per atom above its competing phases of other formulas, which is within the functional's error, so it is taken as level with them, which narrows the chemical potentials' range or fixes them.", "At a charge of −2, where it isn't stable, the last carriers may be the band's own, which only so small a cell holds near the defect. The level (0/−1) lies inside r²SCAN's own conduction band, and would leave the gap if it moved with that edge to HSE06's. The level (0/−1) lies so near the conduction-band bottom that the charge −1 may not be stable. The charge 0 is stable by only 0.03 eV, which is within this method's error, so it may not be stable at all. Only the nearest neighbours are listed, so longer bonds may be left out."]}, "run_times": {"this_property": ["Our DFT code, r²SCAN single point (8 atoms, 4×4×4 k-mesh): 9 s on 4 vCPUs (AMD EPYC).", "Our DFT code, HSE06 single point with band energies (8 atoms, 4×4×4 k-mesh, bands at 2 k-points): 47 s on 16 vCPUs (AMD EPYC).", "Our DFT code, r²SCAN single point with band energies (8 atoms, 5×5×5 k-mesh, bands at 4 k-points): 9 s on 4 vCPUs (AMD EPYC).", "Our DFT code, r²SCAN DFPT Γ-point phonons, permittivity and Born charges with their ground state (8 atoms, 75 k-points, 7×7×7 k-mesh for the density and further k-points of its own for the field's response): 45 s on 16 vCPUs (AMD EPYC).", "pydefect, finite-size charge corrections, 25 runs: 2 to 3 s each on 4 vCPUs (AMD EPYC), summing to 69 s.", "Its runs, timed or not, include those on the perfect crystal, and any on an element, but not those behind its hull of competing phases."]}}